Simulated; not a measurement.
{"formula": "Zr2TiTe4", "space_group": "C2/m", "property": "relaxed structure and formation energy", "method": {"name": "r²SCAN+rVV10", "program": "dft", "known_error": "On compounds with a large volume per atom in our tests, it missed measured formation enthalpies by 0.06 eV per atom and volumes by 1.7% on average. Its competing phases and elements may have used one too. Put on one zero, their energies agreed within 0.13 meV per atom in nine of ten, but about one magnetic run in fifty ended in another state."}, "notes": ["A learned potential took the relaxation's first steps, and DFT finished it. No distortion of lower symmetry was looked for, except any that an order of spins or orbitals brings, so the crystal may be unstable against one.", "The values with spin–orbit coupling rest on a further run, with no atom moved and the spins started along c. All the others leave it out.", "The hull is built from a list of measured and predicted phases of these elements, in the same method. Most of those were relaxed by a learned potential and then loosely by DFT, which in a few left the potential's cell as it was.", "In our tests the cohesive energies of 22 transition metals missed by 0.4 eV per atom on average, and a compound carries its elements' errors in proportion.", "The states at the Fermi level are averaged over about 0.1 eV.", "A label such as Te1 counts that element's sites, in the structure's order.", "The formation energy is relative to ω-Zr (lower in r²SCAN+rVV10 than its usual form), ω-Ti (lower in r²SCAN+rVV10 than its usual form) and trigonal Te.", "Our list of phases has no other structure of this formula, so none was compared.", "r²SCAN+rVV10 can give a metal moments that are too large, or that the real one lacks, and can choose the wrong order."], "values": {"formation_energy_eV_per_atom": -1.016, "energy_above_hull_meV_per_atom": 0, "cohesive_energy_eV_per_atom": 4.86, "band_gap_eV": 0.0, "states_at_fermi_level_per_eV_per_atom": 0.51, "unenhanced_sommerfeld_coefficient_mJ_per_K2_per_mol_of_atoms": 1.2, "density_g_per_cm3": 6.66, "volume_Å3_per_atom": 26.37, "magnetic_order": "antiferromagnetic", "kind_of_order_is_decided_in_this_method": true, "net_moment_μB_per_formula_unit": 0.0, "formation_energy_with_spin_orbit_eV_per_atom": -1.008, "band_gap_with_spin_orbit_eV": 0.0, "states_at_fermi_level_with_spin_orbit_per_eV_per_atom": 0.51, "dimensions_of_bonding": 3, "is_polar": false, "nearest_neighbours_Å": {"Ti–Te": 2.79, "Zr–Te": 2.87}, "neighbours": {"Zr": "6 Te at 2.87 to 3.02 Å, 1 Ti at 3.41 Å and 2 Zr at 3.61 Å [ZrTe₆ octahedron, angles 82 to 102°]", "Ti": "6 Te (2 at 2.79 and 4 at 2.84 Å) and 2 Zr at 3.41 Å [TiTe₆ octahedron, angles 86 to 94°]", "Te1": "1 Ti at 2.79 Å and 3 Zr (1 at 2.87 and 2 at 2.89 Å)", "Te2": "2 Ti at 2.84 Å and 3 Zr (2 at 2.96 and 1 at 3.02 Å)"}, "shortest_distances_of_other_pairs_Å": {"Ti–Ti": 3.89}, "lowest_mixture_of_other_formulas": [{"formula": "Zr4TiTe8", "space_group": "C2/m", "share_of_atoms": 0.696, "formation_energy_eV_per_atom": -1.052, "structure_is_by_analogy": true}, {"formula": "Ti5Te4", "space_group": "I4/m", "share_of_atoms": 0.161, "formation_energy_eV_per_atom": -0.797, "structure_is_from": "the Materials Project"}, {"formula": "ZrTe", "space_group": "P-6m2", "share_of_atoms": 0.143, "formation_energy_eV_per_atom": -1.074, "structure_is_from": "the Materials Project"}], "energy_above_that_mixture_meV_per_atom": -2}, "structure": {"cell": {"a": 15.135, "b": 3.891, "c": 7.023, "beta": 116.8}, "sites": [["Zr", "4i", 0.2517, 0, 0.2852], ["Ti", "2a", 0, 0, 0], ["Te", "4i", 0.1067, 0, 0.4434], ["Te", "4i", 0.3734, 0, 0.0432]], "relaxed_in": "r²SCAN+rVV10", "before_relaxation": {"source": "a calculated one from the Alexandria database", "space_group": "C2/m", "cell": {"a": 15.088, "b": 3.886, "c": 7.11, "beta": 117.37}, "sites": [["Zr", "4i", 0.2504, 0, 0.2904], ["Ti", "2a", 0, 0, 0], ["Te", "4i", 0.1033, 0, 0.4406], ["Te", "4i", 0.3735, 0, 0.0457]]}}, "notes_on_the_results": {"notes": ["Through its 6 Te, Zr shares a face with 1 Ti, edges with 6 Zr, and corners with 6 Ti. Through its 6 Te, Ti shares faces with 2 Zr, edges with 2 Ti, and corners with 12 Zr.", "The relaxed crystal is itself among the listed phases, one from Alexandria."]}, "run_times": {"relaxation_and_ground_state": ["The learned potential PET-MAD, first guess at the structure, which DFT may not use (7 atoms): 12 s on 4 vCPUs (Intel Xeon).", "r²SCAN+rVV10 single point, 2 runs (7 atoms): 12 s (240 k-points, light settings) and 17 s (48 k-points, spin-polarised) on 4 vCPUs (AMD EPYC).", "r²SCAN+rVV10 single point, 13 runs (spin-polarised): from 11 s (7 atoms, 240 k-points, light settings) to 91 s (28 atoms, 72 k-points, light settings) on 16 vCPUs (AMD EPYC), summing to 6.5 min.", "r²SCAN+rVV10 relaxation, 3 runs (spin-polarised): from 21 s (14 atoms, 135 k-points, 5 steps) to 45 s (14 atoms, 120 k-points, 5 steps) on 16 vCPUs (AMD EPYC), summing to 93 s.", "r²SCAN+rVV10 single point with band energies (14 atoms, 320 k-points, bands at 177 k-points, spin-polarised): 64 s on 16 vCPUs (AMD EPYC).", "r²SCAN+rVV10 single point with density of states (14 atoms, 54 k-points, 432-point k-mesh for the density of states, spin-polarised): 28 s on 16 vCPUs (AMD EPYC).", "r²SCAN+rVV10+SOC single point with density of states (14 atoms, 54 k-points, 432-point k-mesh for the density of states): 5.5 min on 16 vCPUs (AMD EPYC).", "Together these used 4.1 vCPU-hours."]}}